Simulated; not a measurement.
{"material": "amorphous In₅₄Zn₂₉Al₁₁Ga₆ oxide", "family": "amorphous oxide semiconductors", "design": {"base": "In", "second": "Ga", "second_percent": 6, "third": "Al", "third_percent": 11, "fourth": "Zn", "fourth_percent": 29}, "nominal_atomic_percent": {"Al": 4.67, "Ga": 2.55, "In": 22.93, "O": 57.54, "Zn": 12.31}, "method": "One cell of this glass, which learned potentials quenched from the melt and DFT then relaxed. One cell's values scatter about the glass's. Springs kept the hot anions from pairing. So fast a quench leaves more disorder than a real glass has, and the composition may really crystallise or unmix. VASP then calculated the cells in r²SCAN+rVV10 at one k-point, without spin. A cell counts as relaxed if no force is over 0.15 eV/Å. A learned potential proposes how the ions follow a strain or a field, and directions in which it slides are pinned. That can leave one cell's modulus a fifth too high. The moduli are Voigt's averages, an upper bound. Neighbours are counted within 1.32 times the cation's usual distance to its three nearest anions, and their means are over the cations. The mean bond length averages each kind of bond's median. The formation energy is from the elements' crystals and molecules, whose runs had their own cutoff and k-meshes, with no correction. The electrons' responses are plain r²SCAN's. ε∞ is from our DFT code, by perturbation theory on a 3×3×3 mesh, with the cells as VASP had relaxed them. The ions' part of κ is VASP's, with Born charges from a finite field at one k-point. The spectrum is VASP's, of independent electrons on a 3×3×3 mesh, with the empty bands raised by HSE06's shift. Tauc's line is fitted where α is 30,000 to 200,000 per cm, and no gap is given where it ends well below the cells' lowest transitions. The index is at 633 nm, from our DFT code's ε∞, with that spectrum's dispersion.", "check_against_measurements": {"summary": "Against measurements on dense films and bulk glasses of oxides and oxynitrides, this method's mean error, and its root-mean-square error in a change, were: density 1% low and 5% (45 cases); Young's modulus 18% low and 21% (29 cases); index 1% high and 3% (34 cases); dielectric constant κ 3% low and 37% (76 cases); Tauc gap 13% low and 23% (31 cases, and 1 with no value). Over amorphous materials of all sorts, they were 1% high and 2% for 50 bond lengths, and 1% high and 13% for 53 coordination numbers. No formation energy or thermal conductivity was compared. Those cases had ε∞ from VASP's finite field at one k-point, so the index and κ with our DFT code's ε∞ haven't been compared with measurements.", "properties": {"density": {"bar": "met", "least_change_taken_as_resolved": "12%"}, "Young's modulus": {"bar": "missed, with an error in a change of 21% (23% among films), against a bar of 11% and 64% for predicting no change", "least_change_taken_as_resolved": "26%"}, "refractive index": {"bar": "missed, with an error in a change of 4.1% among films, against a bar of 3.5% and 19% for predicting no change", "least_change_taken_as_resolved": "7%"}, "dielectric constant κ": {"bar": "missed, with an error in a change of 37% (45% among films), against a bar of 15% and 90% for predicting no change", "least_change_taken_as_resolved": "57%"}, "mean bond length": {"bar": "missed, with an error in a change of 2.7% among films, against a bar of 2% and 22% for predicting no change", "least_change_taken_as_resolved": "4%"}, "mean coordination number": {"bar": "missed, with an error in a change of 13% (15% among films), against a bar of 10% and 69% for predicting no change", "least_change_taken_as_resolved": "17%"}}}, "atoms_in_the_cell": {"Al": 4, "Ga": 3, "In": 23, "O": 58, "Zn": 13}, "density_g_per_cm3": 6.05, "youngs_modulus_gpa": 98.54, "mean_coordination": 4.907, "mean_bond_length_angstrom": 2.065, "formation_energy_ev_per_atom": -1.862, "static_dielectric_constant": 15.519, "refractive_index": 2.108, "bulk_modulus_gpa": 108.704, "shear_modulus_gpa": 36.526, "electronic_dielectric_constant": 4.193, "hse06_gap_between_levels_at_gamma_ev": 2.233, "failures": [], "structure_from_the_learned_potential": {"cubic_cell_side_angstrom": 10.94, "positions_angstrom": {"Al": [[7.682, 10.367, 4.661], [3.448, 2.138, 4.618], [6.881, 6.62, 10.169], [4.678, 4.981, 3.925]], "Ga": [[8.181, 8.249, 2.183], [10.482, 6.151, 2.295], [7.432, 3.643, 10.108]], "In": [[7.362, 0.573, 1.746], [9.893, 2.518, 0.45], [1.906, 3.729, 2.438], [10.072, 1.441, 3.963], [7.362, 5.309, 2.036], [5.086, 0.082, 6.479], [4.52, 7.636, 1.588], [5.676, 7.668, 4.879], [3.434, 5.743, 6.975], [2.387, 8.833, 6.802], [0.293, 10.717, 9.387], [2.254, 7.958, 9.851], [4.63, 10.645, 9.821], [8.74, 8.264, 7.332], [9.756, 7.77, 10.436], [6.483, 5.468, 7.32], [7.667, 0.609, 8.744], [0.861, 3.597, 5.72], [2.211, 2.443, 10.376], [8.981, 3.082, 7.318], [4.265, 5.074, 10.214], [2.182, 10.163, 3.89], [6.74, 2.835, 4.789]], "O": [[9.916, 7.867, 2.77], [8.897, 9.42, 0.713], [1.229, 5.69, 2.8], [5.79, 5.863, 0.565], [2.833, 1.151, 3.296], [5.406, 6.712, 9.064], [4.141, 1.069, 8.162], [5.04, 1.851, 5.312], [5.357, 9.087, 0.291], [6.124, 4.184, 3.296], [8.066, 6.91, 0.723], [2.38, 4.449, 9.435], [9.038, 9.722, 5.617], [3.423, 3.667, 0.91], [8.136, 3.681, 0.838], [10.251, 7.442, 8.464], [6.975, 7.375, 6.613], [7.011, 2.057, 7.405], [6.105, 10.123, 8.172], [0.08, 10.519, 3.48], [3.608, 0.962, 0.175], [10.218, 1.819, 6.111], [0.744, 3.491, 0.654], [2.001, 7.02, 7.965], [5.662, 3.155, 10.131], [0.627, 8.998, 10.543], [0.406, 3.039, 3.758], [3.431, 3.766, 3.901], [7.751, 9.884, 2.989], [9.229, 1.33, 2.038], [4.196, 7.784, 6.417], [7.954, 1.184, 4.504], [7.75, 8.032, 9.377], [5.591, 1.356, 2.275], [9.319, 10.407, 8.371], [3.156, 10.565, 5.796], [2.407, 2.344, 6.011], [6.148, 9.771, 5.21], [1.494, 8.384, 4.845], [5.162, 5.473, 5.542], [6.687, 7.323, 3.011], [1.203, 1.596, 8.814], [4.063, 6.571, 3.407], [3.445, 9.257, 8.78], [7.6, 5.211, 9.171], [1.809, 5.507, 5.737], [10.358, 4.553, 6.838], [10.708, 6.169, 0.442], [8.813, 2.493, 9.409], [3.514, 9.339, 2.488], [6.824, 0.398, 10.622], [0.116, 0.766, 0.25], [0.945, 10.25, 7.377], [3.072, 6.679, 0.261], [4.723, 4.458, 7.967], [9.142, 5.206, 3.198], [9.895, 7.119, 5.778], [7.772, 4.284, 5.965]], "Zn": [[7.17, 9.358, 10.64], [10.228, 10.903, 6.641], [1.222, 5.263, 10.681], [10.432, 8.563, 4.522], [5.366, 8.295, 7.997], [2.152, 6.684, 4.134], [5.182, 2.641, 8.182], [4.04, 0.169, 1.983], [0.254, 6.363, 7.15], [10.41, 10.436, 1.567], [9.123, 5.517, 5.115], [4.941, 2.492, 0.911], [2.263, 0.958, 7.321]]}}, "structure_relaxed_by_dft": {"cubic_cell_side_angstrom": 10.913, "positions_angstrom": {"Al": [[7.642, 10.343, 4.643], [3.431, 2.123, 4.602], [6.861, 6.604, 10.135], [4.659, 4.961, 3.92]], "Ga": [[8.167, 8.229, 2.171], [10.479, 6.137, 2.275], [7.416, 3.627, 10.088]], "In": [[7.348, 0.567, 1.725], [9.876, 2.507, 0.452], [1.898, 3.702, 2.422], [10.042, 1.429, 3.944], [7.347, 5.303, 2.039], [5.062, 0.082, 6.456], [4.505, 7.605, 1.581], [5.649, 7.639, 4.865], [3.412, 5.709, 7.01], [2.378, 8.803, 6.8], [0.283, 10.699, 9.368], [2.238, 7.957, 9.855], [4.625, 10.625, 9.802], [8.712, 8.263, 7.309], [9.737, 7.768, 10.406], [6.481, 5.444, 7.279], [7.646, 0.612, 8.715], [0.856, 3.593, 5.698], [2.206, 2.425, 10.337], [8.964, 3.084, 7.3], [4.261, 5.051, 10.192], [2.171, 10.127, 3.88], [6.717, 2.827, 4.758]], "O": [[9.916, 7.863, 2.743], [8.874, 9.419, 0.694], [1.248, 5.671, 2.795], [5.776, 5.862, 0.573], [2.809, 1.142, 3.278], [5.377, 6.686, 9.046], [4.115, 1.06, 8.15], [5.022, 1.845, 5.301], [5.34, 9.057, 0.291], [6.098, 4.169, 3.27], [8.051, 6.894, 0.704], [2.393, 4.422, 9.371], [8.99, 9.712, 5.613], [3.419, 3.666, 0.907], [8.118, 3.669, 0.852], [10.235, 7.459, 8.444], [6.953, 7.359, 6.593], [6.99, 2.065, 7.381], [6.097, 10.1, 8.134], [0.077, 10.474, 3.488], [3.596, 0.959, 0.181], [10.196, 1.828, 6.088], [0.746, 3.493, 0.636], [1.995, 7.003, 7.98], [5.639, 3.148, 10.122], [0.626, 9.006, 10.572], [0.398, 3.028, 3.736], [3.415, 3.748, 3.888], [7.714, 9.857, 2.976], [9.212, 1.314, 2.027], [4.178, 7.751, 6.409], [7.929, 1.181, 4.489], [7.713, 8.012, 9.333], [5.589, 1.352, 2.3], [9.291, 10.376, 8.357], [3.138, 10.535, 5.779], [2.397, 2.338, 5.996], [6.102, 9.742, 5.174], [1.49, 8.36, 4.849], [5.142, 5.441, 5.535], [6.691, 7.288, 3.018], [1.169, 1.61, 8.776], [4.065, 6.558, 3.404], [3.426, 9.249, 8.77], [7.583, 5.197, 9.14], [1.807, 5.494, 5.741], [10.328, 4.558, 6.82], [10.704, 6.171, 0.419], [8.798, 2.478, 9.386], [3.515, 9.299, 2.496], [6.778, 0.409, 10.585], [0.163, 0.781, 0.26], [0.929, 10.204, 7.37], [3.053, 6.645, 0.263], [4.736, 4.436, 7.954], [9.132, 5.19, 3.184], [9.859, 7.12, 5.769], [7.76, 4.271, 5.932]], "Zn": [[7.149, 9.339, 10.6], [10.207, 10.886, 6.617], [1.254, 5.255, 10.647], [10.406, 8.558, 4.51], [5.37, 8.269, 7.977], [2.152, 6.666, 4.142], [5.159, 2.624, 8.169], [4.041, 0.159, 1.981], [0.257, 6.353, 7.141], [10.431, 10.384, 1.549], [9.111, 5.511, 5.096], [4.933, 2.489, 0.938], [2.245, 0.948, 7.301]]}}, "run_times": ["r²SCAN response to a field in our DFT code, 4 runs (99 to 101 atoms): 25 to 30 s each on one H100."]}